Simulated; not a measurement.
{"title": "Selective deposition: binding and first reactions of BuCCH [1-hexyne] on bare Cu(111)", "notation": "A star marks what is bound to the surface.", "series": [{"series": "Selective deposition: BuCCH [1-hexyne] on each surface", "what_changes": "the surface"}, {"series": "Selective deposition: each inhibitor on bare Cu(111)", "what_changes": "the inhibitor"}], "method": {"slab": "The slab was cut from the bulk crystal, with 4 atomic layers. The lowest 2 are held at the bulk's places. For this record DFT relaxed all but the 32 held atoms of the slab's 64 (Cu₆₄), in a periodic cell of 10.07 by 10.07 Å at 120° (0.88 nm²) that is 27.5 Å high.", "dft": "Plane-wave PAW DFT, with a cutoff of 510 eV (around which the plane waves fade out), a 4×4 mesh of k-points shifted from Γ by 0.5 and 0.5 of a step, Gaussian smearing of 0.2 eV and a dipole correction. Each gas is one molecule in a box, at the same cutoff. Structures were converged on r²SCAN+rVV10's own forces, to 0.03 eV/Å unless a doubt says otherwise, by our optimiser, in which a learned potential only chooses the next point. Each energy is then a single point with a search for lower electronic states, magnetic ones included. The values in optB88-vdW, rev-vdW-DF2 and RPBE are such single points on r²SCAN+rVV10's structures, and not those methods' own minima or saddles. RPBE has no dispersion term, so can put a state that dispersion binds, as it does a large adsorbed molecule, far too high.", "search_for_poses": "Poses of the whole molecule were proposed by the learned potential PET-MAD-S 1.6.0 and another learned potential, from 240 starts and by brief heating. DFT relaxed 5 of the lowest. The bound state is the lowest that stayed whole, of those and of the reactions' own starts, and a lower one may exist.", "search_for_reactions": "The sorts of reaction were chosen by rule, from the molecule's groups and the face's sites. Each was searched with the potential PET-MAD (PET-MAD-S 1.6, learned from r²SCAN without spin), with D3(BJ) added, from many docked starts at a few sites of each kind and from the lowest poses, by climbing from half-made bonds and by driving them. DFT followed the likeliest paths of the likeliest sorts, going by their tops and by how firmly their products are held. A product is its own path's, and a lower one may lie at another site. A saddle has a negative curvature in DFT, and was followed down on both sides. No barrier was searched for between the gas, the bound state and a path's own start. A lower path, or another reaction altogether, may exist.", "warnings": "The optimiser's points go through the program's interface for dynamics, which can warn of a trajectory's energy whenever the search jumps to an unrelated structure. A real change of electronic state at a given structure shows against its single point, and is then listed as a doubt.", "states": "All of these are r²SCAN+rVV10's, unless a key names another method. An atom's number is its place in the cell, and a bonded neighbour is any atom within about 1.3 times the sum of the covalent radii, which at a saddle can be a mere contact. Energies count from the surface before the step, with any arriving gas far away. An imaginary wavenumber is from DFT's curvature along a direction that the optimiser's model gave, so its size is a lower limit. Where a molecule has no bound empty level, its LUMO is a state of its box. A d band's centre is taken from 10 eV below the Fermi level to 5 eV above. The dipole is the whole cell's, and is positive where its positive end is on top. Lists of vibrations hold the other atoms still, and so can give a smaller imaginary one. Positions are those of the molecule and the atoms that hold it, with the vacuum along +z."}, "known_errors": ["This method's transition states missed our check against measurements: r²SCAN+rVV10 put 18 of 19, mostly of small molecules on silicon and metals, lower against the gas than experiments do, and was off by 0.38 eV on average (76% of their mean size, or 3.7 decades in a rate at 250 °C), and rev-vdW-DF2 by 0.30 eV (59%). A second check judged r²SCAN+rVV10's mean errors by pass marks that we fixed beforehand. Its measurements are mostly of small molecules, and its desorptions mostly of weakly bound ones, near 200 K. The 55 free-energy barriers to desorption from metals were 22% off, mostly too high, which passes, but is no better than guessing one value for all (rev-vdW-DF2 was 30% off, mostly too low, and misses). Without Au and Ag r²SCAN+rVV10's error is 32%, which would miss. The 31 on bare oxides and graphite were 18% off, which passes (rev-vdW-DF2 was 29% off, and misses). The 20 prefactors of desorption were 1.5 decades off, mostly too high, which only just passes, but is no better than guessing one value for all. The 16 free-energy barriers to a first reaction on metals were 26% off, mostly too low, which misses (rev-vdW-DF2 was 26% off, mostly too low, and misses). The 14 free-energy barriers to a layer's decomposition on metals were 51% off, mostly too high, which misses, and is no better than guessing one value for all (rev-vdW-DF2 was 50% off, and misses). The worst was four times too high, in a perfect layer that left its fragments no free site, and 3 more layers gave no value. The 10 chances that a precursor reacts at a collision were 4.2 decades off, too high in 8, which misses, and is no better than guessing one value for all (rev-vdW-DF2 was 4.0 decades off, too high in 8, and misses). About half of those references are our estimates from the dose that saturates a face, whereas the calculation is for its best site. The 12 chances that H₂ or CH₄ reacts at a collision with a metal were 1.6 decades off, too high in 12, which passes (rev-vdW-DF2 was 1.0 decades off, too high in 10, and passes). The 43 full layers' densities were 27% off, which misses. On metals the outcome was right for 42 of 43 molecules that react on heating, and 18 of 27 that leave whole, which misses. Another 5 of its slowest cases hadn't ended. No rate was checked for a precursor of Mo, Ru or Hf, on a native oxide, or for any precursor on a layer.", "In r²SCAN+rVV10, 39 bound states moved by 0.02 eV on average (1% of the binding), and by 0.2 eV at most. The tops of 34 fastest reactions moved by 0.11 eV (11% of the barrier): four were lower by 0.1 to 0.5 eV, and three were higher, the worst by 0.8 and 1.2 eV. Once a slower reaction's top fell by 0.5 eV, which made it the fastest. Both searches share their potentials and their rules for sites, so they can miss the same path.", "Outside the rates, energies are electronic ones, extrapolated to no smearing, with no zero-point, thermal or entropy terms and no spin–orbit coupling. They hold for this slab and coverage, and the slab's size wasn't varied for this case.", "The face is one ideal slab, without steps, defects or impurities other than any that its description names, and it carries one such molecule in each cell.", "These are calculated steps on ideal slabs, and no forecast of whether or where a film grows, even where the methods agree. A rule that we built on such steps called 22 of 50 published cases of selective deposition rightly (44%), where always saying “no selectivity” gets 25."], "binding": {"value": {"quantity": "adsorption energy, which is negative where it binds. With its sign turned it's the barrier to desorption, if none lies in the way of adsorption", "eV": {"r²SCAN+rVV10": -2.04, "optB88-vdW": -1.49, "rev-vdW-DF2": -1.55, "RPBE": -0.19}, "agreement": "The slab's 3 methods with dispersion agree on the sign, and span 0.55 eV, or 27% of r²SCAN+rVV10's value. RPBE, without dispersion, has the same sign as r²SCAN+rVV10."}, "relaxed_poses_above_the_lowest_in_r²SCAN+rVV10_eV": "0.00, 0.01, 0.08, 0.08, 0.08. These are the relaxations' own energies, before any search for a lower magnetic state.", "held_by": "6 bonds between its C and the face's Cu", "shortest_distances_Å": {"its C to the face's Cu": 2.02}, "its_most_stretched_bond": "C–C, by 14%", "states": {"the surface alone": {"bonded_neighbours_Å": {"Cu50": "9 Cu at 2.50 to 2.52", "Cu64": "9 Cu at 2.50 to 2.52"}, "bader_charges_e": {"Cu50": -0.03, "Cu64": -0.03}, "work_function_eV": 4.93, "d_band_centres_from_the_fermi_level_eV": {"Cu50": -2.64, "Cu64": -2.64}, "dipole_e_Å": 0.0}, "the free molecule": {"bonded_neighbours_Å": {"C65": "H71 1.06, C66 1.20", "C66": "C65 1.20, C67 1.45"}, "bader_charges_e": {"C65": 0.06, "C66": -0.44}, "homo_lumo_gap_eV": {"r²SCAN+rVV10": 6.46}}, "the bound molecule": {"bonded_neighbours_Å": {"Cu50": "C66 2.05, 9 Cu at 2.52 to 2.56", "Cu64": "C65 2.02, 9 Cu at 2.54 to 2.56", "C65": "H71 1.09, C66 1.37, Cu64 2.02, Cu61 2.07, Cu49 2.09", "C66": "C65 1.37, C67 1.52, Cu50 2.05, Cu49 2.11, Cu61 2.14"}, "bader_charges_e": {"Cu50": 0.14, "Cu64": 0.15, "C65": -0.45, "C66": -0.38, "sum over the atoms from the gas": -0.7}, "work_function_eV": 4.14, "dipole_e_Å": 0.39}}, "vibrations": {"method": "r²SCAN+rVV10, harmonic, with imaginary wavenumbers written as negative", "moving_atoms": "C6H10", "zero_point_energy_less_the_reactants_eV": 0.0, "wavenumbers_per_cm": [3091, 3063, 3039, 3028, 3023, 3009, 2992, 2975, 2955, 2899, 1489, 1483, 1469, 1464, 1449, 1395, 1375, 1363, 1321, 1315, 1302, 1244, 1215, 1127, 1105, 1065, 1052, 1011, 941, 923, 839, 826, 802, 722, 553, 546, 400, 346, 287, 280, 257, 245, 178, 135, 102, 89, 48, 23]}, "positions_Å": "Cu49 0.12 5.81 12.20; Cu50 -1.27 7.93 12.20; Cu61 -2.66 5.82 12.24; Cu64 -1.27 3.68 12.20; C65 -1.26 5.13 13.61; C66 -1.22 6.50 13.67; C67 -1.13 7.26 14.98; C68 0.30 7.71 15.32; C69 1.29 6.57 15.55; C70 2.69 7.09 15.83; H71 -1.26 4.55 14.53; H72 -1.50 6.61 15.79; H73 -1.78 8.14 14.95; H74 0.67 8.35 14.50; H75 0.26 8.35 16.21; H76 1.32 5.92 14.67; H77 0.94 5.95 16.38; H78 2.71 7.72 16.73; H79 3.06 7.69 14.99; H80 3.40 6.27 15.98"}, "reactions": [{"sort": "scission of its C–H bond", "equation": "BuCCH → C₆H₉* + H*, by C–H scission", "reacting_bonds": {"where_the_path's_search_began": "at a C bonded to one C and one H, with the molecule's H brought to a Cu atom bonded to nine Cu, and its C to a Cu atom bonded to nine Cu", "bonds_to_break": ["C65–H71"], "pairs_that_the_search_drew_together": ["H71–Cu62", "C65–Cu50"]}, "outcome": "One saddle was found on the path.", "values": [{"quantity": "barrier, from the bound molecule to the highest saddle", "eV": {"r²SCAN+rVV10": 1.6, "optB88-vdW": 1.6, "rev-vdW-DF2": 1.58, "RPBE": 1.58}, "agreement": "The slab's 3 methods with dispersion span 0.02 eV, or 1% of r²SCAN+rVV10's value."}, {"quantity": "energy of the highest saddle, from the reactants apart", "eV": {"r²SCAN+rVV10": -0.44, "optB88-vdW": 0.11, "rev-vdW-DF2": 0.03, "RPBE": 1.39}, "agreement": "The slab's 3 methods with dispersion disagree on the sign, and span 0.55 eV, or 125% of r²SCAN+rVV10's value. RPBE, without dispersion, has the opposite sign to r²SCAN+rVV10."}, {"quantity": "reaction energy with all the products on the surface, from the reactants apart", "eV": {"r²SCAN+rVV10": -1.56, "optB88-vdW": -1.03, "rev-vdW-DF2": -1.04, "RPBE": 0.27}, "agreement": "The slab's 3 methods with dispersion agree on the sign, and span 0.53 eV, or 34% of r²SCAN+rVV10's value. RPBE, without dispersion, has the opposite sign to r²SCAN+rVV10."}], "states": [{"state": "the path's start", "is": "a minimum", "energy_eV": -2.04, "lengths_Å": {"C65–H71": 1.09, "H71–Cu62": 2.48, "C65–Cu50": 2.07}, "bonded_neighbours_Å": {"Cu50": "C65 2.07, C66 2.14, 9 Cu at 2.44 to 2.77", "Cu62": "C65 2.03, 9 Cu at 2.54 to 2.56", "C65": "H71 1.09, C66 1.38, Cu62 2.03, Cu61 2.06, Cu50 2.07", "H71": "C65 1.09"}, "bader_charges_e": {"Cu50": 0.2, "Cu62": 0.15, "C65": -0.45, "H71": 0.05, "sum over the atoms from the gas": -0.72}, "work_function_eV": 4.09, "dipole_e_Å": 0.41, "other_bonds_since_the_reactants": "Cu49–C66, Cu50–C66, Cu61–C65, Cu61–C66 and Cu62–C65 formed"}, {"state": "the saddle", "is": "a saddle", "energy_eV": -0.44, "lengths_Å": {"C65–H71": 1.55, "H71–Cu62": 1.63, "C65–Cu50": 2.06}, "imaginary_wavenumber_per_cm": 1179, "bonded_neighbours_Å": {"Cu50": "C65 2.06, C66 2.20, 9 Cu at 2.43 to 2.75", "Cu62": "H71 1.63, C65 1.89, 9 Cu at 2.46 to 2.75", "C65": "C66 1.29, Cu62 1.89, Cu61 2.03, Cu50 2.06", "H71": "Cu62 1.63"}, "bader_charges_e": {"Cu50": 0.17, "Cu62": 0.18, "C65": -0.46, "H71": -0.05, "sum over the atoms from the gas": -0.63}, "work_function_eV": 4.01, "dipole_e_Å": 0.45, "other_bonds_since_the_reactants": "Cu50–C66, Cu61–C65 and Cu61–C66 formed"}, {"state": "the path's end", "is": "a minimum", "energy_eV": -1.56, "lengths_Å": {"C65–H71": 2.86, "H71–Cu62": 1.79, "C65–Cu50": 2.06}, "bonded_neighbours_Å": {"Cu50": "C65 2.06, C66 2.27, 9 Cu at 2.46 to 2.67", "Cu62": "H71 1.79, C65 2.04, 9 Cu at 2.52 to 2.64", "C65": "C66 1.25, Cu61 1.94, Cu62 2.04, Cu50 2.06", "H71": "Cu63 1.66, Cu51 1.73, Cu62 1.79"}, "bader_charges_e": {"Cu50": 0.17, "Cu62": 0.26, "C65": -0.24, "H71": -0.3, "sum over the atoms from the gas": -0.81}, "work_function_eV": 3.96, "dipole_e_Å": 0.48, "other_bonds_since_the_reactants": "Cu50–C66, Cu51–H71, Cu61–C65, Cu62–C65 and Cu63–H71 formed"}], "vibrations_at_its_top": {"method": "r²SCAN+rVV10, harmonic, with imaginary wavenumbers written as negative", "moving_atoms": "C6H10", "zero_point_energy_less_the_reactants_eV": -0.19, "wavenumbers_per_cm": [3087, 3058, 3035, 3031, 3010, 2986, 2984, 2945, 2917, 1760, 1488, 1482, 1469, 1452, 1433, 1395, 1379, 1365, 1329, 1317, 1309, 1250, 1219, 1113, 1096, 1068, 1023, 926, 907, 820, 808, 724, 572, 469, 382, 367, 327, 264, 249, 236, 192, 175, 112, 91, 77, 41, 9, -1178]}, "positions_Å": {"the saddle": "Cu50 -1.13 8.02 12.13; Cu61 -2.54 5.78 12.23; Cu62 -3.88 8.02 12.20; C65 -2.60 7.41 13.45; C66 -1.54 6.96 14.01; C67 -0.71 6.83 15.23; C68 0.01 5.49 15.41; C69 -0.93 4.30 15.56; C70 -0.17 2.99 15.72; H71 -3.27 8.81 13.48; H72 -1.38 7.00 16.09; H73 0.02 7.64 15.22; H74 0.67 5.33 14.54; H75 0.66 5.57 16.28; H76 -1.58 4.24 14.68; H77 -1.59 4.46 16.42; H78 0.47 3.00 16.61; H79 0.48 2.81 14.86; H80 -0.85 2.14 15.80", "the path's end": "Cu50 -1.17 8.04 12.19; Cu51 -2.54 10.22 12.16; Cu61 -2.57 5.77 12.19; Cu62 -3.81 7.99 12.31; Cu63 -5.06 10.18 12.17; C65 -2.43 7.14 13.56; C66 -1.62 7.62 14.38; C67 -0.84 8.06 15.52; C68 0.60 7.54 15.54; C69 0.70 6.02 15.52; C70 2.13 5.53 15.58; H71 -3.84 9.58 13.12; H72 -1.36 7.74 16.43; H73 -0.84 9.16 15.53; H74 1.14 7.95 14.67; H75 1.10 7.94 16.43; H76 0.22 5.64 14.60; H77 0.12 5.60 16.35; H78 2.62 5.84 16.51; H79 2.72 5.95 14.75; H80 2.19 4.44 15.50"}}], "rates": {"about": "Rates are by transition-state theory, from each named method's energies on r²SCAN+rVV10's structures, with a value for each temperature. The spread is the range of the methods' logarithms. rev-vdW-DF2 and optB88-vdW are close kin, so their agreement shows little. Gases are ideal, with their translation, rigid rotation, symmetry number and spin. Calculated vibrations are r²SCAN+rVV10's harmonic ones, of the whole molecule and of the surface's light atoms that it engages. A small imaginary one counts as real, and any under 50 cm⁻¹ is raised to that. Every site is taken to cover 0.2 nm², to match the calculated one, to ignore its neighbours and to trap each molecule that strikes it while it's empty. Desorption follows from that by detailed balance. “At once” marks a constant over kT/h, about 10¹³ s⁻¹, where this theory fails and no spread is given. A reaction's rate is how fast an unreacted site is converted for good, if that were its only reaction. A product can fall back until its by-product leaves, or until a further step uses it up, which is assumed to take a second. Only the time that a site spends unreacted is counted, so a rate can exceed that step's. An H atom that splits off an arriving molecule on a metal is assumed not to return. The rate includes the wait for a molecule, so it can't exceed the collisions, and methods that all reach that limit may still differ on the barrier. Tunnelling, other conformers and a weakly bound molecule's free gliding are left out, so the spread isn't the whole error. These are single steps on an ideal face, and not rates of growth.", "celsius": [150, 250, 350, 450], "gas_pressure_Pa": 10, "log10_collisions_with_a_site_per_second": [4.5, 4.4, 4.4, 4.3], "the_whole_molecule": {"vibrations": "calculated", "entropy_of_adsorption_J_per_mol_K_at_250_C_and_1_bar": -206, "desorption": {"log10_prefactor_per_second_at_250_C": 18.9, "arrhenius_activation_energy_eV_at_250_C": {"r²SCAN+rVV10": 2.0, "rev-vdW-DF2": 1.51, "optB88-vdW": 1.45}, "log10_rate_constant_per_second": {"r²SCAN+rVV10": [-4.9, -0.3, 2.8, 5.0], "rev-vdW-DF2": [0.9, 4.4, 6.7, 8.4], "optB88-vdW": [1.6, 5.0, 7.2, 8.8], "spread": [6.5, 5.3, 4.4, 3.8]}}, "log10_share_of_sites_taken_if_it_did_not_react": {"r²SCAN+rVV10": [0.0, 0.0, 0.0, -0.7], "rev-vdW-DF2": [0.0, -0.3, -2.3, -4.0], "optB88-vdW": [0.0, -0.7, -2.8, -4.4], "spread": [0.0, 0.7, 2.8, 3.7]}}, "reactions": [{"equation": "BuCCH → C₆H₉* + H*, by C–H scission", "note": "By r²SCAN+rVV10 at 150 °C its H could return within a second, so its rate holds only if that H is carried off.", "vibrations": "calculated", "over_its_transition_state_from_the_bound_molecule": {"log10_prefactor_per_second_at_250_C": 14.2, "arrhenius_activation_energy_eV_at_250_C": {"r²SCAN+rVV10": 1.48, "rev-vdW-DF2": 1.45, "optB88-vdW": 1.48}, "log10_rate_constant_per_second": {"r²SCAN+rVV10": [-3.4, 0.0, 2.3, 3.9], "rev-vdW-DF2": [-3.1, 0.2, 2.5, 4.1], "optB88-vdW": [-3.4, 0.0, 2.3, 3.9], "spread": [0.3, 0.2, 0.2, 0.2]}}, "log10_reverse_rate_constant_per_second": {"r²SCAN+rVV10": [0.4, 2.9, 4.6, 5.8], "rev-vdW-DF2": [1.1, 3.4, 5.0, 6.2], "optB88-vdW": [0.1, 2.7, 4.4, 5.6], "spread": [1.0, 0.7, 0.6, 0.6]}, "log10_chance_that_a_colliding_molecule_reacts_before_it_leaves": {"r²SCAN+rVV10": [0.0, -0.2, -0.6, -1.1], "rev-vdW-DF2": [-4.0, -4.2, -4.2, -4.3], "optB88-vdW": [-5.0, -5.0, -4.9, -4.9], "spread": [5.0, 4.8, 4.3, 3.8]}, "log10_rate_per_site_per_second": {"r²SCAN+rVV10": [-3.4, 0.0, 2.3, 3.2], "rev-vdW-DF2": [-3.1, -0.1, 0.1, 0.1], "optB88-vdW": [-3.4, -0.7, -0.6, -0.5], "spread": [0.3, 0.7, 2.9, 3.7]}}]}, "run_times": ["placing of the adsorbate's starts, by geometry alone: 4 s on 4 vCPUs (Intel Xeon).", "relaxations with a learned potential, and not DFT, 2 runs (80 atoms): 1 to 25 s each on one shared H100.", "anneals by molecular dynamics, and relaxations with a learned potential, and not DFT, 2 runs (80 atoms): 42 to 47 s each on one shared H100.", "search for poses with the learned potential PET-MAD-S 1.6.0 and D3 (80 atoms): 789 s on 16 vCPUs (AMD EPYC).", "r²SCAN+rVV10 relaxation, with the learned potential PET-MAD choosing the steps, 7 runs (64 to 80 atoms): 88 to 594 s each on 16 vCPUs (AMD EPYC, Intel Xeon).", "r²SCAN+rVV10 single point, with a search for lower electronic states, 6 runs (64 to 80 atoms): 512 to 1,352 s each on 16 vCPUs (AMD EPYC, Intel Xeon).", "r²SCAN+rVV10 relaxation of a molecule in the DFT code, with the learned potential PET-MAD choosing the steps (16 atoms): 31 s on 8 vCPUs (AMD EPYC).", "r²SCAN+rVV10 single point of a molecule in the DFT code, with a search for lower electronic states (16 atoms): 55 s on 8 vCPUs (AMD EPYC).", "search for the step's paths with the learned potential PET-MAD and D3(BJ) (80 atoms): 699 s on 32 vCPUs (AMD EPYC).", "r²SCAN+rVV10 search for saddles and their ends in the DFT code, with the learned potential PET-MAD choosing the steps (80 atoms): 2,614 s on 32 vCPUs (AMD EPYC).", "rev-vdW-DF2 single point of a molecule in the DFT code, with a search for lower electronic states (16 atoms): 47 s on 8 vCPUs (Intel Xeon).", "optB88-vdW single point of a molecule in the DFT code, with a search for lower electronic states (16 atoms): 22 s on 8 vCPUs (AMD EPYC).", "RPBE single point of a molecule in the DFT code, with a search for lower electronic states (16 atoms): 26 s on 8 vCPUs (Intel Xeon).", "rev-vdW-DF2 single point, with a search for lower electronic states, 2 runs (64 to 80 atoms): 217 to 415 s each on 16 vCPUs (AMD EPYC).", "optB88-vdW single point, with a search for lower electronic states, 2 runs (64 to 80 atoms): 224 to 1,147 s each on 16 vCPUs (AMD EPYC, Intel Xeon).", "RPBE single point, with a search for lower electronic states, 2 runs (64 to 80 atoms): 202 to 785 s each on 16 vCPUs (AMD EPYC, Intel Xeon).", "rev-vdW-DF2 single points on 3 structures in the DFT code, with a search for lower electronic states (80 atoms): 1,618 s on 16 vCPUs (AMD EPYC).", "optB88-vdW single points on 3 structures in the DFT code, with a search for lower electronic states (80 atoms): 1,155 s on 16 vCPUs (AMD EPYC).", "RPBE single points on 3 structures in the DFT code, with a search for lower electronic states (80 atoms): 1,381 s on 16 vCPUs (AMD EPYC).", "r²SCAN+rVV10 force constants by finite differences in the DFT code, 12 runs (80 atoms): 1,098 to 4,253 s each on 16 vCPUs (AMD EPYC, Intel Xeon).", "r²SCAN+rVV10 force constants by finite differences in the DFT code (16 atoms): 1,044 s on 8 vCPUs (Intel Xeon)."]}